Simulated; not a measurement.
{"formula": "Ca5Ag5Zn2", "space_group": "C2/m", "property": "electric field gradients and quadrupole couplings", "method": {"name": "r²SCAN", "program": "dft", "known_error": "In our tests on 74 crystals, 83 quadrupole couplings of various elements lay typically 10% from the measured ones, and within 25% four times in five, though small ones can be far off."}, "notes": ["The gradients are for atoms at rest. Vzz is the tensor's principal value of largest size. A coupling is the size of eQVzz/h, for the isotope's tabulated quadrupole moment Q (Stone, IAEA, INDC(NDS)-0833, 2021). A site's number counts its element's sites in the structure's order."], "caution": "Some of these results are doubtful; see the notes after them.", "structure": {"cell": {"a": 15.579, "b": 4.397, "c": 11.357, "beta": 130.27}, "sites": [["Ca", "2a", 0, 0, 0], ["Ca", "4i", 0.1053, 0, 0.4194], ["Ca", "4i", 0.206, 0, 0.8304], ["Ag", "2d", 0, 0.5, 0.5], ["Ag", "4i", 0.261, 0, 0.3299], ["Ag", "4i", 0.4424, 0, 0.1731], ["Zn", "4i", 0.3559, 0, 0.7387]], "relaxed_in": "r²SCAN", "starting_structure": "a calculated one from the Alexandria database"}, "values": {"sites": {"Ca1": {"Vzz_1e21_V_per_m2": -1.22, "asymmetry": 0.92, "isotope": "43Ca", "quadrupole_coupling_size_MHz": 1.21, "highest_NQR_line_MHz": 0.235}, "Ca2": {"Vzz_1e21_V_per_m2": 1.12, "asymmetry": 0.68, "isotope": "43Ca", "quadrupole_coupling_size_MHz": 1.11, "highest_NQR_line_MHz": 0.226}, "Ca3": {"Vzz_1e21_V_per_m2": 1.18, "asymmetry": 0.66, "isotope": "43Ca", "quadrupole_coupling_size_MHz": 1.16, "highest_NQR_line_MHz": 0.237}, "Ag1": {"Vzz_1e21_V_per_m2": -8.22, "asymmetry": 0.85}, "Ag2": {"Vzz_1e21_V_per_m2": 8.27, "asymmetry": 0.26}, "Ag3": {"Vzz_1e21_V_per_m2": -4.52, "asymmetry": 0.69}, "Zn": {"Vzz_1e21_V_per_m2": 6.02, "asymmetry": 0.11, "Vzz_axis": "at 86° to its shortest bond (to Ag)", "isotope": "67Zn", "quadrupole_coupling_size_MHz": 17.8, "highest_NQR_line_MHz": 5.32}}}, "ground_state": {"method": "r²SCAN", "program": "dft", "energy_above_hull_meV_per_atom": 48, "magnetic_order": "none"}, "notes_on_the_results": {"notes": ["At Ca1, Ca2, Ca3, Ag1, Ag2 and Ag3, a coarser mesh of k-points may change the gradient by up to a quarter, or by 0.04 × 10²¹ V/m² where it is small.", "Where the asymmetry is near 1, Vzz's sign and axis say little."]}, "run_times": {"this_property": ["r²SCAN single point with electric field gradients, 2 runs (12 atoms): 19 s (375 k-points) and 24 s (640 k-points) on 16 vCPUs (AMD EPYC)."]}}